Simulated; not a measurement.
{"formula": "TiPt3", "space_group": "Pm-3m", "property": "dilute substitutional solute", "of": {"solute": "Cu"}, "method": {"name": "r²SCAN supercell, relaxed in a fixed cell and corrected for its strain", "program": "dft", "known_error": "In pure non-magnetic metals, plain r²SCAN missed 22 measured heats of solution by 0.13 eV on average and up to 0.5, 32 changes of volume by 0.6 Å³ and up to 3.8, with transition metals' the worst, and 18 bindings with a vacancy by 0.07 eV and up to 0.2, and all three heats at saturation were 0.3 to 0.7 eV too high; no compound was checked."}, "notes": ["One atom of Cu took the place of one of Ti or Pt in a supercell of 48 atoms that repeats every 9.6 Å, and the atoms were relaxed in the fixed cell. Each of two unlike sites was calculated.", "The values leave out spin–orbit coupling."], "values": {"replaces": "Ti", "heat_of_solution_from_its_element_eV": -1.3, "chemical_potential_of_the_replaced_atom_for_that_heat_from_its_element_eV": -3.2, "heat_of_solution_at_saturation_eV": -0.82, "change_of_volume_Å3_per_solute_atom": -3.3, "strongest_binding_with_a_neighbouring_vacancy_that_is_not_rare_at_that_chemical_potential_eV": null}, "structure": {"cell": {"a": 3.921}, "sites": [["Ti", "1a", 0, 0, 0], ["Pt", "3c", 0, 0.5, 0.5]], "relaxed_in": "r²SCAN", "starting_structure": "a measured one from the Crystallography Open Database"}, "ground_state": {"method": "r²SCAN", "program": "dft", "energy_above_hull_meV_per_atom": 0, "magnetic_order": "none"}, "notes_on_the_results": {"notes": ["With a vacancy of Ti at 3.92 Å, a check fails. It seems to shift the Fermi level of so small a supercell, which can make its energy far too high. So any figure below for the binding energy is only as calculated, and doesn't count as a value.", "Its heat of solution on Ti is −1.30 eV, counted from fcc Cu (space group Fm-3m), so dissolving it gives off heat. That is for the growth of the host that favours the solute most, with a chemical potential, counted from the element at 0 K, of −3.20 eV for Ti, in equilibrium with solid TiPt₅ from Alexandria. The heat would be 0.12 eV on Pt, in the growth that favours each. So those differences needn't be site preferences. The Cu prefers the site of Ti to that of Pt by 1.98 eV where the host is grown poorest in Ti, and the site of Pt to that of Ti by 0.22 eV where it is poorest in Pt. At saturation the heat on Ti is −0.82 eV, with chemical potentials, counted from the elements at 0 K, of −0.12 eV for Cu and −2.83 eV for Ti, in equilibrium with solid Ti₂Pt₉Cu from Alexandria. That heat depends on how stable solid Ti₂Pt₉Cu really is, for which only a predicted structure was used. With little or no cost even then, it may dissolve far beyond the dilute limit, or form a compound that isn't listed.", "With the Cu on Ti, relaxing moves the nearest atoms: 12 Pt by 0.02 Å outwards. The Cu stays on the site, and as nearest neighbours has 12 Pt at 2.80 Å. By the cell's stress and the host's bulk modulus, each atom of Cu would shrink the crystal by 3.3 Å³, or 22% of a mean atom's volume. The Cu has next to no moment.", "On Pt the Cu would change the volume by −2.8 Å³, and has 8 Pt at 2.72 Å and 4 Ti at 2.79 Å.", "Its binding energy with a vacancy of Ti at 3.92 Å is −0.71 eV, so they repel. There the Cu, which is on Ti, moves 0.02 Å towards the empty site. With other neighbours it is −0.14 eV for Pt at 2.77 Å. Each is counted from the solute and the vacancy in cells of their own, with every cell corrected for its strain. A lone vacancy takes −0.57 eV on Ti and 1.74 eV on Pt, in the growth for which the heat of solution is given. A kind that takes over 0.3 eV more than the cheapest is rare, and its binding doesn't count.", "No site between the atoms was calculated. Each cell was relaxed again after the Cu, or a lone vacancy's neighbour, had been pushed 0.3 Å off its place, so that no symmetry could hold it. That gained no more than 0.02 eV. A lower form may still have been missed. Zero-point motion and the entropy of vibrations are left out."]}, "run_times": {"this_property": ["Choice of a supercell: 4 s on 16 vCPUs (AMD EPYC).", "r²SCAN single point (4 atoms, 2,592 k-points): 34 s on 4 vCPUs (Intel Xeon Platinum 8259CL).", "r²SCAN single point, 2 runs (4 atoms, 2,592 k-points): 26 to 60 s each on 4 vCPUs (Intel Xeon).", "r²SCAN single point, 14 runs: from 36 s (47 atoms, 3×3×3 k-mesh, spin-polarised) to 4.4 min (47 atoms, 6×6×6 k-mesh) on 16 vCPUs (AMD EPYC), summing to 27 min.", "r²SCAN relaxation in a fixed cell, 18 runs (3×3×3 k-mesh): from 20 s (48 atoms, 4 steps) to 90 s (47 atoms, 5 steps) on 16 vCPUs (AMD EPYC), summing to 16 min.", "Together these used 12 vCPU-hours.", "Its runs, timed or not, include those on the perfect crystal, but not any shared ones behind its elements' energies and its competing phases."]}}